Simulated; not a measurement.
{"formula": "ScCu2Ga2", "space_group": "P4/nmm", "property": "orbital make-up of the electronic states", "method": {"name": "r²SCAN, with Löwdin's projections of the states", "program": "our DFT code", "known_error": "In our tests on 61 crystals, our DFT code and VASP agreed within 0.05 eV on a centre and 1 point on a share nine times in ten, but another choice of orbitals often changes a share by 10 to 60% of itself, and typically moves a centre by 0.1 eV, or by 0.3 for an early metal's d and 0.7 for a metal's p."}, "notes": ["Our DFT code projects the states on free atoms' orbitals, made orthogonal by Löwdin's method, and our own script averages over energy, so counts and shares are approximate.", "A shell's centre is the mean energy of the middle 80% of its filled states, over all its element's atoms, and its marks are the means around their 10% and 90% points. Its count includes its share of the bonds, so a formally empty shell has one too.", "Energies are from the Fermi level, and states are counted down to −12 eV, or −17 for Sc 3d, Ga 4s and Ga 4p. A shell may have gaps between its marks, so its centre is a mean and needn't be a level. Weight in a distant band can pull a mark far out, and the centre too.", "Densities of states are of both spins, and are converged to about 5%, except beside narrow peaks and in dips. Those at the Fermi level are averaged over about 0.1 eV, so beside a steep edge they take in its tail.", "The rest of the states lies in shells that aren't named, such as most elements' outer s, or in no orbital, as between the atoms. Most metals' empty p shells aren't projected on, so their neighbours' counts and shares take in part of that weight.", "The d shell of Sc is wide enough to take in part of the neighbours' states, so its weight in the filled states and at the Fermi level can be too high."], "structure": {"origin_choice": 2, "cell": {"a": 3.877, "c": 10.401}, "sites": [["Sc", "2c", 0.25, 0.25, 0.2509], ["Cu", "2a", 0.75, 0.25, 0], ["Cu", "2c", 0.25, 0.25, 0.6406], ["Ga", "2b", 0.75, 0.25, 0.5], ["Ga", "2c", 0.25, 0.25, 0.8621]], "relaxed_in": "r²SCAN", "starting_structure": "a calculated one from the Alexandria database"}, "values": {"filled_shells": {"Sc 3d": {"electrons_per_atom": 1.8, "centre_eV": -1.74, "lower_mark_eV": -5.6, "upper_mark_eV": -0.2}, "Cu 3d": {"electrons_per_atom": 9.7, "centre_eV": -3.52, "lower_mark_eV": -4.4, "upper_mark_eV": -2.5}, "Ga 4s": {"electrons_per_atom": 1.2, "centre_eV": -6.81, "lower_mark_eV": -9.6, "upper_mark_eV": -2.0}, "Ga 4p": {"electrons_per_atom": 2.7, "centre_eV": -3.1, "lower_mark_eV": -7.2, "upper_mark_eV": -0.5}}, "states_at_the_fermi_level_per_eV_per_atom": 0.47, "mean_states_per_eV_per_atom_in_ranges_from_the_fermi_level": {"−1.5 to 0 eV": 0.5, "−0.3 to 0 eV": 0.49, "0 to 0.3 eV": 0.46, "0 to 1.5 eV": 0.37}, "shares_at_the_fermi_level_percent": {"Sc 3d": 41, "Ga 4p": 38, "Cu 3d": 10, "Ga 4s": 3, "the rest": 8}, "states_at_the_fermi_level_per_eV_per_atom_of_its_element": {"Sc 3d": 0.96, "Cu 3d": 0.12, "Ga 4s": 0.035, "Ga 4p": 0.44}}, "ground_state": {"method": "r²SCAN", "program": "our DFT code", "energy_above_hull_meV_per_atom": 53, "magnetic_order": "none"}, "notes_on_the_results": {"notes": ["Within 1.5 eV of the Fermi level the density of states, per eV and atom and averaged over about 0.1 eV, is highest (0.53) at −1.20 eV. Within 1.5 eV of the Fermi level it is lowest (0.26) at +1.05 eV.", "The remaining notes are on the crystal's structure and ground state.", "Another structure of this formula, one from Alexandria in space group Immm, lies 16 meV per atom below the crystal."]}, "run_times": {"this_property": ["Our DFT code, r²SCAN single point with density of states (10 atoms, 324 k-points, 2,023-point k-mesh for the density of states): 25 s on 16 vCPUs (Intel Xeon)."]}}